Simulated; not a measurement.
{"formula": "CsLiCu2Cl4", "space_group": "I222", "property": "refractive index and optical absorption", "method": {"name": "r²SCAN+rVV10 by independent particles, moved to HSE06's gap, without excitons, local fields, phonons or spin–orbit coupling", "program": "dft", "known_error": "In our tests on 54 crystals with direct gaps over 1.2 eV, it missed the refractive index measured below the gap by 3% on average, while Abbe numbers were about a quarter too high, and absorption near the edge was often only half the measured."}, "notes": ["The onsets share the error of HSE06's gap. In our tests on 80 compounds of Cu or Ag, HSE06 missed the measured gap by 0.35 eV on average, and was usually too narrow.", "The remaining notes are on the crystal's structure and ground state.", "r²SCAN binds monovalent Cu in halides too weakly against divalent Cu and the metal, by 0.3 to 0.5 eV for each Cu atom in our tests against measurement. So it makes the real CuCl, CuBr and CuI unstable, and halides with less Cu too stable.", "r²SCAN+rVV10 puts Cu's and Ag's filled d levels too high, so such a compound's gap is typically 1 to 2 eV too narrow, and can close."], "values": {"refractive_index_at_long_wavelengths": 1.71, "electronic_permittivity": 2.92, "refractive_index_at_589_nm": 1.74, "refractive_index_at_589_nm_by_polarisation": {"along a": 1.74, "along b": 1.72, "along c": 1.75}, "birefringence_at_long_wavelengths": 0.018, "birefringence_at_589_nm": 0.027, "abbe_number": 33, "onset_of_direct_absorption_at_1_per_μm_eV": 4.89, "onset_above_band_gap_eV": 0.92, "onset_of_direct_absorption_at_10_per_μm_eV": 5.12, "direct_absorption_at_589_nm_per_μm": 0, "efficiency_of_an_ideal_solar_cell_0.5_μm_thick_by_direct_absorption_percent": 0.0}, "structure": {"cell": {"a": 6.262, "b": 7.847, "c": 8.659}, "sites": [["Cs", "2a", 0, 0, 0], ["Li", "2c", 0, 0, 0.5], ["Cu", "4j", 0, 0.5, 0.1482], ["Cl", "8k", 0.2277, 0.1613, 0.3367]], "relaxed_in": "r²SCAN+rVV10", "starting_structure": "a calculated one from the Alexandria database"}, "ground_state": {"method": "r²SCAN+rVV10", "program": "dft", "energy_above_hull_meV_per_atom": 56, "magnetic_order": "none"}, "notes_on_the_results": {"notes": ["Every transition is moved up by 1.41 eV, which makes the least direct gap 4.66 eV, as in HSE06. The band gap in HSE06 is 3.96 eV, and without phonons nothing is absorbed between the two.", "The transition across r²SCAN+rVV10's least direct gap, at Γ, is forbidden or nearly so: its Kane energy 2|p|²/m is under 0.01 eV. The first transition at that point whose mean Kane energy is 1 eV or more lies 2.31 eV higher.", "Some polarisation reaches 1 per μm at 4.85 eV, and at 4.97 eV all of them do, a spread of 0.12 eV. By axis, it is first reached at 4.96 eV along a, 4.97 eV along b and 4.85 eV along c.", "Up to 12 eV, the mean ε₂, smoothed by 0.1 eV, has peaks of 2.4 at 5.3 eV, 1.8 at 5.9 eV, 2.2 at 7.4 eV and 3.1 at 9.0 eV."]}, "run_times": {"this_property": ["HSE06 single point with band energies (8 atoms, 45 k-points, bands at 5 k-points): 9 s on 16 vCPUs (AMD EPYC).", "r²SCAN+rVV10 single point with independent-particle optics (8 atoms, 96 k-points, 48-point k-mesh for the optics, 78 bands, k·p interpolation between the k-points): 22 s on 4 vCPUs (AMD EPYC).", "r²SCAN+rVV10 single point with independent-particle optics (8 atoms, 96 k-points, 1 k-point for the optics, 18 empty bands): 21 s on 4 vCPUs (AMD EPYC).", "Together these used 5.3 vCPU-minutes."]}}